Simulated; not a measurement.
{"formula": "Ba2FeInO5", "space_group": "Imma", "property": "infrared spectrum", "method": {"name": "r²SCAN+U (U = 2.5 eV on Fe), from the harmonic vibrations at Γ and the Born charges, with those charges from Berry phases, and with the electronic permittivity in HSE06", "program": "dft", "known_error": "In our tests of r²SCAN on 200 measured infrared and Raman lines of 41 crystals, half of the frequencies were within 1.6% and nine in ten within 7%, soft ones worst, but no intensity was compared with a measurement; none of those tests was on a magnet."}, "notes": ["In our tests HSE06's electronic permittivity was 5% below the measured one in MnO, and 7 to 25% below PBEsol+U's in four oxides.", "By symmetry, the optical modes are 6Ag + 4B1g + 4B2g + 7B3g, seen in Raman spectra alone; 10B1u + 8B2u + 7B3u, seen in infrared spectra alone; and 5Au, seen in neither.", "Only a few kinds of bond are examined in naming a mode's motion, so it may also stretch others.", "The lines are at their harmonic, transverse frequencies. Stability away from Γ wasn't calculated. Intensities are areas, averaged over directions and for a mole of the formula as it's written. A relative one has the largest as 100, and is null where symmetry forbids the line. Brackets give the direction of the field that is absorbed. Only the main shares of the kinetic energy are given.", "The remaining notes are on the crystal's structure and ground state.", "In our tests on oxides, the gap in r²SCAN with a U missed measured ones by 0.5 eV on average, and was about as often too wide as too narrow.", "r²SCAN+U can choose the wrong magnetic order, or give one to a crystal that really has none."], "caution": "Some of these results are doubtful; see the notes after them.", "structure": {"cell": {"a": 5.956, "b": 15.681, "c": 6.125}, "sites": [["Ba", "8h", 0, 0.1183, 0.5043], ["Fe", "4e", 0, 0.25, 0.0613], ["In", "4a", 0, 0, 0], ["O", "4c", 0.25, 0.25, 0.25], ["O", "8g", 0.25, 0.0124, 0.25], ["O", "8h", 0, 0.1436, 0.9293]], "relaxed_in": "r²SCAN+U (U = 2.5 eV on Fe)", "starting_structure": "a guess, made by putting other elements into another crystal's structure, and relaxing or resizing it with learned potentials"}, "values": {"infrared_active_lines": 25, "strongest_line_cm-1": 634, "its_intensity_km_per_mol": 931, "total_intensity_km_per_mol": 6446, "highest_polar_longitudinal_frequency_cm-1": 770, "lines": [{"frequency_cm-1": 62, "symmetry": "B3u (∥ a)", "relative_intensity": 0, "raman_active": false, "kinetic_energy": "O 92%"}, {"frequency_cm-1": 67, "symmetry": "B1g", "relative_intensity": null, "raman_active": true, "kinetic_energy": "Ba 91%"}, {"frequency_cm-1": 84, "symmetry": "Au", "relative_intensity": null, "raman_active": false, "kinetic_energy": "Ba 90%"}, {"frequency_cm-1": 88, "symmetry": "B3g", "relative_intensity": null, "raman_active": true, "kinetic_energy": "Ba 96%"}, {"frequency_cm-1": 88, "symmetry": "B1u (∥ c)", "relative_intensity": 2, "raman_active": false, "kinetic_energy": "Ba 92%"}, {"frequency_cm-1": 91, "symmetry": "B2g", "relative_intensity": null, "raman_active": true, "kinetic_energy": "Ba 94%"}, {"frequency_cm-1": 103, "symmetry": "B2u (∥ b)", "relative_intensity": 4, "raman_active": false, "kinetic_energy": "Ba 82%"}, {"frequency_cm-1": 104, "symmetry": "B3u (∥ a)", "relative_intensity": 31, "raman_active": false, "kinetic_energy": "O 38%, Ba 33%, Fe 28%"}, {"frequency_cm-1": 109, "symmetry": "Ag", "relative_intensity": null, "raman_active": true, "kinetic_energy": "Ba 95%"}, {"frequency_cm-1": 114, "symmetry": "B3g", "relative_intensity": null, "raman_active": true, "kinetic_energy": "Ba 100%"}, {"frequency_cm-1": 123, "symmetry": "B2u (∥ b)", "relative_intensity": 4, "raman_active": false, "kinetic_energy": "Ba 44%, In 44%"}, {"frequency_cm-1": 134, "symmetry": "Au", "relative_intensity": null, "raman_active": false, "kinetic_energy": "O 93%"}, {"frequency_cm-1": 135, "symmetry": "B1u (∥ c)", "relative_intensity": 0, "raman_active": false, "kinetic_energy": "In 54%, Fe 25%"}, {"frequency_cm-1": 138, "symmetry": "Ag", "relative_intensity": null, "raman_active": true, "kinetic_energy": "Ba 96%"}, {"frequency_cm-1": 138, "symmetry": "B1u (∥ c)", "relative_intensity": 6, "raman_active": false, "kinetic_energy": "In 66%, Ba 26%"}, {"frequency_cm-1": 145, "symmetry": "B3u (∥ a)", "relative_intensity": 2, "raman_active": false, "kinetic_energy": "In 53%, O 22%"}, {"frequency_cm-1": 149, "symmetry": "B1g", "relative_intensity": null, "raman_active": true, "kinetic_energy": "O 92%"}, {"frequency_cm-1": 155, "symmetry": "B1u (∥ c)", "relative_intensity": 18, "raman_active": false, "kinetic_energy": "In 36%, Fe 25%, Ba 20%"}, {"frequency_cm-1": 159, "symmetry": "B2u (∥ b)", "relative_intensity": 36, "raman_active": false, "kinetic_energy": "O 45%, In 25%, Fe 22%"}, {"frequency_cm-1": 171, "symmetry": "B2g", "relative_intensity": null, "raman_active": true, "kinetic_energy": "O 90%"}, {"frequency_cm-1": 183, "symmetry": "B3g", "relative_intensity": null, "raman_active": true, "kinetic_energy": "O 53%, Fe 45%"}, {"frequency_cm-1": 189, "symmetry": "B1g", "relative_intensity": null, "raman_active": true, "kinetic_energy": "O 99%"}, {"frequency_cm-1": 229, "symmetry": "B2u (∥ b)", "relative_intensity": 5, "raman_active": false, "kinetic_energy": "In 46%, O 41%"}, {"frequency_cm-1": 235, "symmetry": "Au", "relative_intensity": null, "raman_active": false, "kinetic_energy": "In 75%, O 20%"}, {"frequency_cm-1": 240, "symmetry": "B3u (∥ a)", "relative_intensity": 63, "raman_active": false, "kinetic_energy": "O 87%"}, {"frequency_cm-1": 246, "symmetry": "Au", "relative_intensity": null, "raman_active": false, "kinetic_energy": "O 98%"}, {"frequency_cm-1": 246, "symmetry": "Ag", "relative_intensity": null, "raman_active": true, "kinetic_energy": "O 81%"}, {"frequency_cm-1": 247, "symmetry": "B2u (∥ b)", "relative_intensity": 4, "raman_active": false, "kinetic_energy": "O 47%, In 46%"}, {"frequency_cm-1": 252, "symmetry": "B3u (∥ a)", "relative_intensity": 26, "raman_active": false, "kinetic_energy": "O 63%, Fe 35%"}, {"frequency_cm-1": 256, "symmetry": "B1u (∥ c)", "relative_intensity": 77, "raman_active": false, "kinetic_energy": "O 85%"}, {"frequency_cm-1": 267, "symmetry": "B3g", "relative_intensity": null, "raman_active": true, "kinetic_energy": "O 72%, Fe 27%"}, {"frequency_cm-1": 274, "symmetry": "B2g", "relative_intensity": null, "raman_active": true, "kinetic_energy": "O 90%"}, {"frequency_cm-1": 277, "symmetry": "Ag", "relative_intensity": null, "raman_active": true, "kinetic_energy": "O 51%, Fe 49%"}, {"frequency_cm-1": 287, "symmetry": "Au", "relative_intensity": null, "raman_active": false, "kinetic_energy": "O 86%"}, {"frequency_cm-1": 288, "symmetry": "B2u (∥ b)", "relative_intensity": 86, "raman_active": false, "kinetic_energy": "O 74%, Fe 24%"}, {"frequency_cm-1": 288, "symmetry": "B1u (∥ c)", "relative_intensity": 24, "raman_active": false, "kinetic_energy": "O 80%, Fe 19%"}, {"frequency_cm-1": 299, "symmetry": "B1u (∥ c)", "relative_intensity": 0, "raman_active": false, "kinetic_energy": "O 96%"}, {"frequency_cm-1": 326, "symmetry": "Ag", "relative_intensity": null, "raman_active": true, "kinetic_energy": "O 68%, Fe 31%"}, {"frequency_cm-1": 341, "symmetry": "B2g", "relative_intensity": null, "raman_active": true, "kinetic_energy": "Fe 84%"}, {"frequency_cm-1": 351, "symmetry": "B2u (∥ b)", "relative_intensity": 12, "raman_active": false, "kinetic_energy": "O 92%"}, {"frequency_cm-1": 374, "symmetry": "B1g", "relative_intensity": null, "raman_active": true, "kinetic_energy": "O 100%"}, {"frequency_cm-1": 380, "symmetry": "B3g", "relative_intensity": null, "raman_active": true, "kinetic_energy": "O 99%"}, {"frequency_cm-1": 536, "symmetry": "B3u (∥ a)", "relative_intensity": 37, "raman_active": false, "kinetic_energy": "O 94%"}, {"frequency_cm-1": 550, "symmetry": "B1u (∥ c)", "relative_intensity": 58, "raman_active": false, "kinetic_energy": "O 94%"}, {"frequency_cm-1": 560, "symmetry": "B3g", "relative_intensity": null, "raman_active": true, "kinetic_energy": "O 82%, Fe 18%", "motion": "stretches Fe–O"}, {"frequency_cm-1": 587, "symmetry": "B1u (∥ c)", "relative_intensity": 32, "raman_active": false, "kinetic_energy": "O 90%", "motion": "stretches Fe–O"}, {"frequency_cm-1": 634, "symmetry": "B2u (∥ b)", "relative_intensity": 100, "raman_active": false, "kinetic_energy": "O 74%, Fe 26%", "motion": "stretches Fe–O"}, {"frequency_cm-1": 662, "symmetry": "B3u (∥ a)", "relative_intensity": 61, "raman_active": false, "kinetic_energy": "O 89%", "motion": "stretches Fe–O"}, {"frequency_cm-1": 663, "symmetry": "Ag", "relative_intensity": null, "raman_active": true, "kinetic_energy": "O 95%", "motion": "stretches Fe–O"}, {"frequency_cm-1": 670, "symmetry": "B3g", "relative_intensity": null, "raman_active": true, "kinetic_energy": "O 91%"}, {"frequency_cm-1": 766, "symmetry": "B1u (∥ c)", "relative_intensity": 4, "raman_active": false, "kinetic_energy": "O 97%", "motion": "stretches Fe–O"}]}, "ground_state": {"method": "r²SCAN+U", "program": "dft", "energy_above_hull_meV_per_atom": 0, "magnetic_order": "antiferromagnetic"}, "notes_on_the_results": {"notes": ["The second strongest line, at 288 cm⁻¹, is 86% as strong as the strongest, so a small error could make them change places.", "The Born charges, as means over directions and each element's atoms, are 2.71 for Ba, 2.69 for Fe, 3.53 for In and −2.33 for O. A line's dipole needn't follow from the mean Born charges, since their principal values run from 2.09 to 3.43 for Fe and from −3.53 to −1.40 for O.", "The remaining notes are on the crystal's structure and ground state.", "The crystal's relaxation began in space group Ima2 with 18 atoms in the primitive cell, and ended within 0.03 Å of the higher symmetry of space group Imma."]}, "run_times": {"this_property": ["r²SCAN+U finite-difference Γ-point phonons with their ground state (36 atoms, 32 k-points, spin-polarised): 7.2 min on 16 vCPUs (AMD EPYC).", "r²SCAN+U single point with Berry-phase polarisation, 19 runs (36 atoms, 50 k-points, spin-polarised): 19 to 64 s each on 16 vCPUs (AMD EPYC), summing to 15 min.", "HSE06 single point (36 atoms, 8 k-points, spin-polarised): 43 s on 16 vCPUs (AMD EPYC).", "HSE06 DFPT permittivity and Born charges with their ground state (36 atoms, 8 k-points, further k-points of its own for the field's response, spin-polarised): 13 min on 32 vCPUs (AMD EPYC).", "Together these used 13 vCPU-hours."]}}